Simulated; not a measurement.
{"formula": "Na6UMo4O18", "space_group": "P-1", "property": "refractive index and optical absorption", "method": {"name": "r²SCAN by independent particles, moved to HSE06's gap, without excitons, local fields, phonons or spin–orbit coupling", "program": "dft", "known_error": "In our tests on 54 crystals with direct gaps over 1.2 eV, it missed the refractive index measured below the gap by 3% on average, while Abbe numbers were about a quarter too high, and absorption near the edge was often only half the measured."}, "notes": ["The onsets share the error of HSE06's gap.", "Coordinates of k are in the reciprocal axes of the conventional cell.", "The remaining notes are on the crystal's structure and ground state.", "Where empty 5f levels set the gap, that in r²SCAN can be far narrower than a hybrid functional's, and we haven't tested it against measurement.", "With spin–orbit coupling a gap in r²SCAN is usually too narrow, so it needn't be nearer the real one than the gap without."], "caution": "Some of these results are doubtful; see the notes after them.", "structure": {"cell": {"a": 7.014, "b": 9.679, "c": 13.458, "alpha": 73.22, "beta": 87.42, "gamma": 84.43}, "sites": [["Na", "2i", 0.033, 0.0825, 0.1173], ["Na", "2i", 0.1771, 0.5238, 0.5786], ["Na", "2i", 0.2419, 0.1658, 0.3369], ["Na", "2i", 0.2686, 0.708, 0.7804], ["Na", "2i", 0.3943, 0.7514, 0.0595], ["Na", "2i", 0.4702, 0.809, 0.4562], ["U", "2i", 0.0692, 0.3202, 0.8306], ["Mo", "2i", 0.0434, 0.1458, 0.5959], ["Mo", "2i", 0.2456, 0.4086, 0.0696], ["Mo", "2i", 0.3523, 0.5029, 0.3471], ["Mo", "2i", 0.4604, 0.0131, 0.828], ["O", "2i", -0.0124, 0.1492, 0.9079], ["O", "2i", -0.0009, 0.977, 0.6817], ["O", "2i", 0.082, 0.2649, 0.6745], ["O", "2i", 0.1224, 0.2877, 0.1685], ["O", "2i", 0.1546, 0.7796, 0.4832], ["O", "2i", 0.1239, 0.588, 0.0431], ["O", "2i", 0.143, 0.4964, 0.7565], ["O", "2i", 0.1619, 0.4505, 0.4339], ["O", "2i", 0.2492, 0.6117, 0.2243], ["O", "2i", 0.2678, 0.3418, 0.9581], ["O", "2i", 0.2416, 0.121, 0.5164], ["O", "2i", 0.2961, 0.8811, 0.8787], ["O", "2i", 0.3461, 0.0227, 0.0887], ["O", "2i", 0.3618, 0.1937, 0.8229], ["O", "2i", 0.4629, -0.0045, 0.2962], ["O", "2i", 0.5015, 0.6024, 0.3952], ["O", "2i", 0.477, 0.4087, 0.1092], ["O", "2i", 0.5175, 0.6596, 0.6605]], "relaxed_in": "r²SCAN", "starting_structure": "a measured one from the Crystallography Open Database"}, "values": {"refractive_index_at_long_wavelengths": 1.84, "electronic_permittivity": 3.39, "refractive_index_at_589_nm": 1.88, "refractive_index_at_589_nm_by_polarisation": {"at 46° from c": 1.87, "at 28° from b": 1.88, "at 42° from a": 1.89}, "birefringence_at_long_wavelengths": 0.011, "birefringence_at_589_nm": 0.014, "abbe_number": 30, "onset_of_direct_absorption_at_1_per_μm_eV": 4.32, "onset_above_band_gap_eV": 0.05, "onset_of_direct_absorption_at_10_per_μm_eV": 4.65, "direct_absorption_at_589_nm_per_μm": 0, "efficiency_of_an_ideal_solar_cell_0.5_μm_thick_by_direct_absorption_percent": 0.0}, "ground_state": {"method": "r²SCAN", "program": "dft", "energy_above_hull_meV_per_atom": 15, "magnetic_order": "none"}, "notes_on_the_results": {"notes": ["Every transition is moved up by 1.59 eV, which makes the least direct gap 4.27 eV, as in HSE06. That is also its band gap, to within 0.02 eV.", "The transition across r²SCAN's least direct gap, at a point near k = (0.36, 0.25, 0.38), is forbidden or nearly so: its Kane energy 2|p|²/m is under 0.01 eV. The first transition at that point whose mean Kane energy is 1 eV or more lies 2.32 eV higher.", "Some polarisation reaches 1 per μm at 4.29 eV, and at 4.57 eV all of them do, a spread of 0.28 eV. The first polarisation lies at 16° from a and the last at 43° from b, 77° apart.", "Up to 11 eV, the mean ε₂, smoothed by 0.1 eV, has peaks of 1.5 at 4.8 eV, 6.2 at 6.9 eV and 5.2 at 9.9 eV.", "With an empty 5f shell, the real absorption can begin far under HSE06's gap. UO₃'s begins about 1 eV under it (Wei et al., Chem. Sci. 16, 6744, 2025), and uranyl salts absorb from 2.5 eV (Skrodzki et al., Sci. Rep. 8, 11629, 2018), though our HSE06 gives UO₂F₂ a gap of 5.0 eV. If p, d or f levels of uranium form a band edge, spin–orbit coupling mixes them, which can brighten a weak or forbidden transition, though not one that parity forbids, and can shrink the spread between polarisations. r²SCAN misplaces the f levels of uranium, so the transitions from or to them are unreliable.", "Spin–orbit coupling, which is left out, narrows the least direct gap by 0.16 eV, and may move the onsets by as much.", "A uranyl group also absorbs light from about 2.5 eV (Skrodzki et al., 2018, Sci. Rep. 8, 11629), by an excitation within the group, which a band gap leaves out.", "The remaining notes are on the crystal's structure and ground state.", "The crystal's relaxation moved far from the starting structure.", "The ground state's band edges weren't searched for again with spin–orbit coupling, so its gap with that may be too wide."]}, "run_times": {"this_property": ["HSE06 single point with band energies (58 atoms, 8 k-points, bands at 6 k-points): 26 min on 32 vCPUs (Intel Xeon).", "r²SCAN single point with independent-particle optics (58 atoms, 24 k-points, 12-point k-mesh for the optics, 477 bands, k·p interpolation between the k-points): 2.6 min on 16 vCPUs (Intel Xeon).", "r²SCAN single point with independent-particle optics (58 atoms, 24 k-points, 1 k-point for the optics, 157 empty bands): 85 s on 16 vCPUs (Intel Xeon).", "Together these used 15 vCPU-hours."]}}